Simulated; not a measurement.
{"formula": "La3Ag4Sn4", "space_group": "Immm", "property": "relaxed structure and formation energy", "method": {"name": "r²SCAN", "program": "dft", "known_error": "On alloys and other crystals with few anions or none in our tests, it missed measured formation enthalpies by 0.05 eV per atom and volumes by 1.5% on average. Its competing phases and elements may have used any of our builds. Put on one zero, their energies agreed within 0.13 meV per atom in nine of ten, but about one magnetic run in fifty ended in another state."}, "notes": ["A learned potential took the relaxation's first steps, and DFT finished it. No distortion of lower symmetry was looked for, except any that an order of spins or orbitals brings, so the crystal may be unstable against one.", "The values with spin–orbit coupling rest on a further run, with no atom moved. All the others leave it out.", "The hull is built from a list of measured and predicted phases of these elements, in the same method. Most of those were relaxed by a learned potential and then loosely by DFT, which in a few left the potential's cell as it was.", "In our tests the cohesive energies of 22 transition metals missed by 0.4 eV per atom on average, and a compound carries its elements' errors in proportion.", "The states at the Fermi level are averaged over about 0.1 eV.", "A label such as La1 counts that element's sites, in the structure's order.", "The formation energy is relative to double hcp La, fcc Ag and grey Sn.", "Our list of phases has no other structure of this formula, so none was compared.", "The relaxed crystal is itself among the listed phases, one from the Materials Project.", "r²SCAN puts grey tin, the reference for Sn, about 0.1 eV per atom too far below white tin, the metal (against the real difference in Mehl et al., arXiv:2010.07168). So a metal's formation energy can be about 0.1 eV too high for each Sn atom, as our fit to measured intermetallics also finds, with a wide scatter. That changes its energy above the hull only where elemental Sn is a competing phase."], "structure": {"cell": {"a": 4.753, "b": 7.442, "c": 15.787}, "sites": [["La", "2a", 0, 0, 0], ["La", "4j", 0.5, 0, 0.3683], ["Ag", "8l", 0, 0.3088, 0.3317], ["Sn", "4h", 0, 0.1919, 0.5], ["Sn", "4i", 0, 0, 0.2164]], "relaxed_in": "r²SCAN", "before_relaxation": {"source": "a calculated one from the Materials Project", "space_group": "Immm", "cell": {"a": 4.778, "b": 7.504, "c": 15.827}, "sites": [["La", "2a", 0, 0, 0], ["La", "4j", 0.5, 0, 0.3691], ["Ag", "8l", 0, 0.3084, 0.331], ["Sn", "4h", 0, 0.192, 0.5], ["Sn", "4i", 0, 0, 0.2162]]}}, "values": {"formation_energy_eV_per_atom": -0.645, "energy_above_hull_meV_per_atom": 0, "cohesive_energy_eV_per_atom": 3.95, "band_gap_eV": 0.0, "states_at_fermi_level_per_eV_per_atom": 0.25, "unenhanced_sommerfeld_coefficient_mJ_per_K2_per_mol_of_atoms": 0.58, "density_g_per_cm3": 7.87, "volume_Å3_per_atom": 25.38, "magnetic_order": "none", "formation_energy_with_spin_orbit_eV_per_atom": -0.647, "band_gap_with_spin_orbit_eV": 0.0, "states_at_fermi_level_with_spin_orbit_per_eV_per_atom": 0.25, "dimensions_of_bonding": 3, "is_polar": false, "nearest_neighbours_Å": {"Ag–Sn": 2.79, "La–Sn": 3.3, "La–Ag": 3.36}, "neighbours": {"La1": "6 Sn (4 at 3.30 and 2 at 3.42 Å) and 8 Ag at 3.84 Å", "La2": "6 Ag (4 at 3.36 and 2 at 3.46 Å), 6 Sn (2 at 3.38 and 4 at 3.47 Å) and 3 La (1 at 4.16 and 2 at 4.26 Å) [2 more Sn at 3.95 Å]", "Ag": "4 Sn (1 at 2.79, 2 at 2.87 and 1 at 2.93 Å), 1 Ag at 2.85 Å and 5 La (2 at 3.36, 1 at 3.46 and 2 at 3.84 Å) [2 more Ag at 3.62 Å]", "Sn1": "2 Ag at 2.79 Å, 1 Sn at 2.86 Å and 6 La (2 at 3.30 and 4 at 3.47 Å)", "Sn2": "6 Ag (4 at 2.87 and 2 at 2.93 Å) and 3 La (2 at 3.38 and 1 at 3.42 Å) [2 more La at 3.95 Å]"}, "lowest_mixture_of_other_formulas": [{"formula": "La2Ag2Sn3", "space_group": "Cmcm", "share_of_atoms": 0.636, "formation_energy_eV_per_atom": -0.653, "structure_is_from": "Alexandria"}, {"formula": "LaAgSn", "space_group": "P6_3mc", "share_of_atoms": 0.273, "formation_energy_eV_per_atom": -0.722, "structure_is_by_analogy": true}, {"formula": "Ag", "share_of_atoms": 0.091}], "energy_above_that_mixture_meV_per_atom": -33}, "notes_on_the_results": {"notes": ["No lower state came from starting with parallel spins."]}, "run_times": {"relaxation_and_ground_state": ["The learned potential PET-MAD, first guess at the structure, which DFT may not use (11 atoms): 13 s on 4 vCPUs (AMD EPYC).", "r²SCAN single point, 4 runs (11 atoms): from 12 s (135 k-points, light settings) to 24 s (135 k-points, spin-polarised, light settings) on 4 vCPUs (AMD EPYC), summing to 69 s.", "r²SCAN single point (11 atoms, 384 k-points): 12 s on 16 vCPUs (AMD EPYC).", "r²SCAN relaxation, 2 runs (11 atoms): 13 s (135 k-points, 5 steps) and 16 s (384 k-points, 4 steps) on 16 vCPUs (AMD EPYC).", "r²SCAN single point with band energies (11 atoms, 160 k-points, bands at 175 k-points): 16 s on 16 vCPUs (AMD EPYC).", "r²SCAN single point with density of states (11 atoms, 72 k-points, 576-point k-mesh for the density of states): 14 s on 16 vCPUs (AMD EPYC).", "r²SCAN+SOC single point with density of states (11 atoms, 72 k-points, 576-point k-mesh for the density of states): 39 s on 16 vCPUs (AMD EPYC).", "Together these used 35 vCPU-minutes."]}}